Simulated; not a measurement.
{"material": "amorphous Y₀.₇La₀.₃O₁.₀₉N₀.₂₇ on Si", "family": "amorphous insulators on silicon, germanium and other cubic channels", "design": {"channel": "Si", "host": "Y", "guest": "La", "share": 0.3, "nitrogen": 0.2}, "what": "band alignment of amorphous Y₀.₇La₀.₃O₁.₀₉N₀.₂₇ and Si(001), as the mean of 10 stacks", "method": "A stack is periodic, with two abrupt interfaces on Si(001), and has no native oxide, interlayer, hydrogen or fixed charge. The insulator has just enough extra anions to take the electrons of the faces' cut bonds. The insulator was melted and quenched between the faces by the learned potential PET-MAD, with every mass set to 25 u, under restraints that keep the channel whole, its back bonds free of anions, the anions apart and the film unpolarised. Then r²SCAN relaxed it for up to about eight steps at one k-point, with the channel's inner planes held, and lined up the two sides by the potentials at their atoms. The insulator's edges are medians over 6 cells of the glass alone, which PET-MAD quenched and r²SCAN relaxed. They are from PBE0 with 1/ε∞ of exact exchange, in one snapshot of PET-MAD's zero-point and 300 K vibrations. The channel's edges are HSE06's at r²SCAN's lattice, with the valence edge raised as spin–orbit coupling raises r²SCAN's. The code is our DFT code, but for the channel's lattice and spin–orbit shift and the glass's ε∞, which are VASP's. The optical permittivity is from r²SCAN in VASP.", "check_against_measurements": {"summary": "This method failed its check, against internal photoemission from one group on 12 channels and photoemission from seven groups on silicon. Between channels, a change in the insulator's conduction edge over the channel's valence edge was 0.68 eV off (root mean square), where 0.5 was allowed and predicting no change gives 0.70. A change of insulator was 0.69 eV off for electrons, against 0.64, and 0.87 for holes, against 0.92. Without silica, both were about twice as far off as predicting no change. Against internal photoemission, the conduction edges of insulators other than silica lay 0.5 eV too low on silicon, on average, and 0.5 eV too high on germanium. Barriers for holes were 0.7 eV too high on average, and Al₂O₃'s and HfO₂'s on silicon 0.9 to 2.3 eV too high. Nine of the alloy channels weren't compared, SiGe among them. The channel's gap, which the barrier for electrons subtracts, is unchecked, as are the density, the permittivity and the bonds.", "properties": {}}, "caveats": ["The potential feels no long-range field, and it sets where the ions near the interface end up, and so the interface's dipole. Melting eight pairs again in r²SCAN moved their mean barriers by up to 0.7 eV, and the standard errors leave that out.", "A stack has a gap if r²SCAN gives it over 0.3 eV at its one k-point. The others are averaged in, and the mean is unsound if they are the majority.", "By our own rule, a cell is partly crystallised if its cations' strongest Bragg peak is over half a perfect crystal's. Glassy ones have 0.15 to 0.4 of it, and some lie between.", "The hybrid's gaps of these glasses can miss those of real films by about 2 eV either way. Silica's is 9.9 eV against a measured 8.9 (Afanas'ev and Stesmans, 2000)."], "against_photoemission": "This very pair wasn't compared. In the check's Y₂O₃ on Si, the insulator's conduction edge over the channel's valence edge is 0.13 eV below the median of 2 series of measurements (whose values span 0.4 eV), and the barrier for holes is 0.14 eV below the median of 2 series of measurements (whose values span 0.8 eV). Nitrogen moves the valence edge, and this design may miss by another amount.", "percent_of_stacks_with_a_gap": 70.0, "channel_gap_ev": 1.117, "values": {"electron_barrier_ev": 1.374, "hole_barrier_ev": 1.248, "insulator_gap_ev": 3.739, "density_g_cm3": 5.236, "optical_permittivity": 4.436}, "standard_errors_of_sampling": {"electron_barrier_ev": 0.132, "hole_barrier_ev": 0.137, "insulator_gap_ev": 0.101, "density_g_cm3": 0.046, "optical_permittivity": 0.049}, "standard_deviation_between_stacks_ev": 0.391, "with_the_glass_edges_from": {"r2scan": {"electron_barrier_ev": 0.919, "hole_barrier_ev": 0.511}, "hse06": {"electron_barrier_ev": 1.156, "hole_barrier_ev": 1.026}, "dielectric_dependent_pbe0_at_rest": {"electron_barrier_ev": 1.44, "hole_barrier_ev": 1.299}}, "partly_crystallised_but_counted_with_the_rest": {"stacks": "0 of 10", "cells_of_the_glass": "2 of 6"}, "definitions": "The barrier for holes is the channel's valence edge less the insulator's, and that for electrons is the insulator's conduction edge less the channel's. By our own rule, the glass's valence edge passes over one filled level for every 20 anions, which in oxides usually puts it 0.2 to 0.7 eV under the highest, and with nitrogen can put it further. Its conduction edge passes over up to as many empty levels that are spread over fewer than ten atoms.", "run_times": ["r²SCAN and HSE06 on the channel's crystal in our DFT code (8 atoms): 26 s on 16 vCPUs (Intel Xeon).", "melt, quench and vibrations of the glass with PET-MAD, 6 runs (97 atoms): 1,737 to 1,925 s each on 4 vCPUs (AMD EPYC).", "r²SCAN relaxation of the glass in our DFT code, 6 runs (97 atoms): 160 to 676 s each on 16 vCPUs (AMD EPYC, Intel Xeon).", "levels of the glass in our DFT code, once with HSE06 and twice with dielectric-dependent PBE0, 6 runs (97 atoms): 251 to 641 s each on 16 vCPUs (AMD EPYC, Intel Xeon).", "melt and quench of the insulator on the channel with PET-MAD, 10 runs (211 atoms): 468 to 2,856 s each on 16 vCPUs (AMD EPYC, Intel Xeon).", "r²SCAN relaxation of the stack in our DFT code, 10 runs (211 atoms): 147 to 330 s each on 16 vCPUs (AMD EPYC, Intel Xeon)."]}